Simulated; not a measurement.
{"formula": "HgGa2Br8", "space_group": "C2/m", "property": "orbital make-up of the electronic states", "method": {"name": "r²SCAN+rVV10, with Löwdin's projections of the states", "program": "our DFT code", "known_error": "In our tests on 61 crystals, our DFT code and VASP agreed within 0.05 eV on a centre and 1 point on a share nine times in ten, but another choice of orbitals often changes a share by 10 to 60% of itself, and typically moves a centre by 0.1 eV, or by 0.3 for an early metal's d and 0.7 for a metal's p."}, "notes": ["Our DFT code projects the states on free atoms' orbitals, made orthogonal by Löwdin's method, and our own script averages over energy, so counts and shares are approximate.", "A shell's centre is the mean energy of the middle 80% of its filled states, over all its element's atoms, and its marks are the means around their 10% and 90% points. Its count includes its share of the bonds, so a formally empty shell has one too.", "Energies are from the valence-band top, and states are counted down to −17 eV. A shell may have gaps between its marks, so its centre is a mean and needn't be a level. Weight in a distant band can pull a mark far out, and the centre too.", "The shares of the highest filled and the lowest empty state are means over any states that are degenerate with them. Those within 0.3 eV can differ, since a flatter band nearby can outweigh that state.", "These states are calculated without spin–orbit coupling, which would split Br 4p and Hg 5d.", "The remaining notes are on the crystal's structure and ground state.", "The gap of a halide in r²SCAN+rVV10 is typically 25 to 35% too narrow, by our tests."], "caution": "Some of these results are doubtful; see the notes after them.", "structure": {"cell": {"a": 13.655, "b": 7.965, "c": 6.429, "beta": 93.17}, "sites": [["Hg", "2a", 0, 0, 0], ["Ga", "4i", 0.181, 0, 0.6232], ["Br", "4i", 0.1808, 0, 0.259], ["Br", "4i", 0.3408, 0, 0.751], ["Br", "8j", 0.0898, 0.2312, 0.7458]], "relaxed_in": "r²SCAN+rVV10", "starting_structure": "a calculated one from the Alexandria database"}, "values": {"filled_shells": {"Hg 5d": {"electrons_per_atom": 10.0, "centre_eV": -5.58, "lower_mark_eV": -5.9, "upper_mark_eV": -4.3}, "Ga 4s": {"electrons_per_atom": 1.0, "centre_eV": -7.16, "lower_mark_eV": -14.5, "upper_mark_eV": -5.0}, "Ga 4p": {"electrons_per_atom": 1.6, "centre_eV": null, "lower_mark_eV": null, "upper_mark_eV": -1.9}, "Br 4p": {"electrons_per_atom": 5.3, "centre_eV": -1.47, "lower_mark_eV": -3.9, "upper_mark_eV": -0.2}}, "shares_within_0.3_eV_of_the_valence_band_top_percent": {"Br 4p": 96, "Hg 5d": 3, "the rest": 1}, "shares_within_0.3_eV_of_the_conduction_band_bottom_percent": {"Br 4p": 39, "Ga 4s": 2, "Ga 4p": 2, "the rest": 58}, "shares_of_the_highest_filled_state_percent": {"Br 4p": 98, "Hg 5d": 1}, "shares_of_the_lowest_empty_state_percent": {"Br 4p": 36, "Ga 4s": 3, "Ga 4p": 2, "the rest": 59}}, "ground_state": {"method": "r²SCAN+rVV10", "program": "our DFT code", "energy_above_hull_meV_per_atom": 8, "magnetic_order": "none"}, "notes_on_the_results": {"notes": ["Part of Ga 4p lies far down, among the s bands, which pull its lower mark down to −14.4 eV, and can pull its centre too, which comes out at −6.22 eV, so neither is given as a value.", "The rest of the states lies in shells that aren't named, such as most elements' outer s, or in no orbital, as between the atoms. At the conduction-band bottom it is so large that the named shells are a poor description. Most metals' empty p shells aren't projected on, so their neighbours' counts and shares take in part of that weight.", "The remaining notes are on the crystal's structure and ground state.", "The crystal's relaxation moved far from the starting structure.", "The crystal lies 8 meV per atom above another structure of this formula, one from Alexandria in space group C2/c."]}, "run_times": {"this_property": ["Our DFT code, r²SCAN+rVV10 single point with density of states (11 atoms, 4×4×4 k-mesh, 576-point k-mesh for the density of states): 35 s on 16 vCPUs (Intel Xeon)."]}}